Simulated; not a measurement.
{"formula": "Cs4FeO3", "space_group": "P-1", "property": "electric field gradients and quadrupole couplings", "method": {"name": "r²SCAN+U+rVV10 (U = 2.5 eV on Fe)", "program": "dft", "known_error": "In our tests on 74 crystals, none a known magnet or with a U, 83 quadrupole couplings lay typically 10% from the measured ones, but small ones can be far off, and in four salts with nearly degenerate d orbitals Fe's Mössbauer splittings were mostly 1.6 to 3 times too large."}, "notes": ["The gradients are for atoms at rest. Vzz is the tensor's principal value of largest size. A coupling is the size of eQVzz/h, for the isotope's tabulated quadrupole moment Q (Stone, IAEA, INDC(NDS)-0833, 2021). A site's number counts its element's sites in the structure's order.", "The gradients are those of the magnetic state, whose order, uneven filling of the orbitals or slight distortion can give a site a gradient or an asymmetry that the structure's symmetry forbids. Where it makes a site's atoms differ, the largest is given. An NQR line leaves out the hyperfine field of that order, which would split it.", "The remaining notes are on the crystal's structure and ground state.", "In our tests on oxides, the gap in r²SCAN with a U missed measured ones by 0.5 eV on average, and was about as often too wide as too narrow.", "r²SCAN+U+rVV10 can choose the wrong magnetic order, or give one to a crystal that really has none."], "caution": "Some of these results are doubtful; see the notes after them.", "values": {"sites": {"Cs1": {"Vzz_1e21_V_per_m2": 12.4, "asymmetry": 0.58, "isotope": "133Cs", "quadrupole_coupling_size_MHz": 1.03, "highest_NQR_line_MHz": 0.213}, "Cs2": {"Vzz_1e21_V_per_m2": -3.9, "asymmetry": 0.35, "isotope": "133Cs", "quadrupole_coupling_size_MHz": 0.323, "highest_NQR_line_MHz": 0.068}, "Cs3": {"Vzz_1e21_V_per_m2": -16.3, "asymmetry": 0.47, "isotope": "133Cs", "quadrupole_coupling_size_MHz": 1.35, "highest_NQR_line_MHz": 0.282}, "Cs4": {"Vzz_1e21_V_per_m2": 12.6, "asymmetry": 0.46, "isotope": "133Cs", "quadrupole_coupling_size_MHz": 1.05, "highest_NQR_line_MHz": 0.22}, "Fe": {"Vzz_1e21_V_per_m2": 6.64, "asymmetry": 0.21}, "O1": {"Vzz_1e21_V_per_m2": -1.93, "asymmetry": 0.96, "Vzz_axis": "at 90° to its shortest bond (to Fe)", "isotope": "17O", "quadrupole_coupling_size_MHz": 1.19, "highest_NQR_line_MHz": 0.318}, "O2": {"Vzz_1e21_V_per_m2": 1.8, "asymmetry": 0.91, "Vzz_axis": "towards a neighbouring Fe", "isotope": "17O", "quadrupole_coupling_size_MHz": 1.11, "highest_NQR_line_MHz": 0.299}, "O3": {"Vzz_1e21_V_per_m2": -2.07, "asymmetry": 0.71, "Vzz_axis": "at 81° to its shortest bond (to Fe)", "isotope": "17O", "quadrupole_coupling_size_MHz": 1.28, "highest_NQR_line_MHz": 0.355}}}, "structure": {"cell": {"a": 7.01, "b": 7.041, "c": 9.848, "alpha": 80.99, "beta": 71.12, "gamma": 64.21}, "sites": [["Cs", "2i", 0.0193, 0.2579, 0.4069], ["Cs", "2i", 0.207, 0.2025, 0.0099], ["Cs", "2i", 0.2661, 0.6498, 0.1477], ["Cs", "2i", 0.4442, 0.2134, 0.6191], ["Fe", "2i", 0.3136, 0.7965, 0.7638], ["O", "2i", 0.1309, 0.0193, 0.6666], ["O", "2i", 0.2664, 0.551, 0.8271], ["O", "2i", 0.4471, 0.1769, 0.206]], "relaxed_in": "r²SCAN+U+rVV10 (U = 2.5 eV on Fe)", "starting_structure": "a calculated one from the Materials Project"}, "ground_state": {"method": "r²SCAN+U+rVV10", "program": "dft", "energy_above_hull_meV_per_atom": 0, "magnetic_order": "antiferromagnetic"}, "notes_on_the_results": {"notes": ["By Löwdin's projections, O1's p orbital along the axis of Vzz holds 1.68 electrons, and the two across it 1.66 each on average; O2's p orbital along the axis of Vzz holds 1.64 electrons, and the two across it 1.68 each on average; O3's p orbital along the axis of Vzz holds 1.68 electrons, and the two across it 1.66 each on average. These counts move charge from anions to cations, so they compare only between sites with like neighbours, and to about 0.03 electron. In our tests an imbalance of under 0.2 electron followed the gradient poorly.", "Where the asymmetry is near 1, Vzz's sign and axis say little.", "The remaining notes are on the crystal's structure and ground state.", "The electrons with a U may settle in several states, and this is the lowest that a search found in this cell."]}, "run_times": {"this_property": ["r²SCAN+U+rVV10 single point with electric field gradients (32 atoms, 60 k-points, spin-polarised): 2.0 min on 16 vCPUs (AMD EPYC).", "r²SCAN+U+rVV10 single point (32 atoms, 60 k-points, spin-polarised): 2.1 min on 16 vCPUs (AMD EPYC).", "Together these used 67 vCPU-minutes."]}}